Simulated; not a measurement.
{"film": "Mo", "face": "Mo(110)", "precursor": "MoO2(acac)2", "co_reactants": ["AlH3(N(CH3)3)"], "abbreviations": {"Hacac": "acetylacetone (enol), C5H8O2", "acac": "acetylacetonate, C5H7O2"}, "about": "A calculated cycle of thermal atomic layer deposition (ALD), in growth on one face of the film itself, so it says nothing of nucleation on another material. Its values are calculated, and use a measurement only where they say so. The precursor and the process may never have been tried, and volatility wasn't calculated. * marks an adsorbed species, (g) a gas and (s) a solid. Formulas show which atoms are joined, and no multiple bonds.", "caveat": "In rev-vdW-DF2's tests of this slab with Cl, CO and an adatom, a finer k-mesh than the energies' moved an energy of adsorption by up to 0.03 eV (1.5%), a wider cell (where the site was the same) by 0.02 eV (0.8%), and more held layers by 0.02 eV (0.9%), where the percentages are of those energies' mean size.", "series": ["Thermal ALD on Mo(110) with AlH3(N(CH3)3), in which the metal's precursor changes", "Thermal ALD on Mo(110) from MoO2(acac)2, in which the co-reactant changes", "Thermal ALD from MoO2(acac)2 and AlH3(N(CH3)3), in which the film or its face changes"], "conditions": "MoO2(acac)2 at 10 Pa for 2 s, then AlH3(N(CH3)3) at 100 Pa for 10 s, each followed by 5 s in vacuum.", "method": {"slab": "The slab was cut from the crystal at rev-vdW-DF2's lattice (a = 3.149 Å), and is 6.7 Å thick, with its lowest 50% of atoms held.", "dft": "Plane-wave PAW DFT in our DFT code. Each adsorbed fragment and each step was calculated alone on a slab about 11 to 14 Å wide. Learned potentials proposed poses and paths, and rev-vdW-DF2 gave the structures and the adsorbates' harmonic vibrations. r²SCAN+rVV10, optB88-vdW and RPBE are single points on those. optB88-vdW is close kin to rev-vdW-DF2, so their agreement shows little. RPBE has no dispersion, and can leave a molecule unbound on those structures, which acts as a false barrier to its landing, so its kinetics means little for bulky precursors.", "network": "The steps were listed by rule: the loss of each ligand, the scissions of small fragments, chosen transfers of H and of ligands, and the ways to volatile products. A step outside that list may be faster. A metal complex or silane that any of our cycles doses is taken only in the pose in which it lands, even where a step makes it on the face. Some have a form that is lower by 0.2 to about 2 eV, so such a step can be far too slow. A larger ligand breaks down only by the one or two routes that a rough search with the learned potential PET-MAD found easiest, and takes H in one order. That choice matters: for one Ru precursor, adding other cycles' carbon fragments cut the growth 7 to 600 times, and the precursor's own deposition thousands of times. The co-reactant by itself runs on all this cycle's steps, which depend on the precursor's ligands, so its own deposit, and whether growth counts as self-limited, can differ greatly between cycles on one face.", "rates": "Harmonic transition-state theory, on the adsorbates' own modes less a saddle's lowest, with those under 50 cm⁻¹ raised to that, and ideal gases with their full entropy. There's no tunnelling, and equivalent paths count once. Diffusion and a molecule's landing in its adsorbed state are assumed to have no barrier. An atom joins or leaves a solid, with no barrier, as a bare adatom. On a flat face a lone one usually lies well above the solid, so the last ligand may leave more easily at a real step or island. A metal atom can also do so with one of the face's O, as at a kink, and in a further run with one halogen. Either can give etching, which may or may not be real. Where DFT's layers of a compound film's own elements, or of Al or Zn, gather into islands, atoms also pass straight between those and the solids, which can speed etching as well as growth, though a step's values are a lone adatom's. Other atoms first have to leave theirs.", "simulation": "Our own mean-field rate equations, with 15 sites a nm² and nothing fitted to measurements, ran from the clean face for up to 100 cycles. Residues can go on building up for thousands, so even a growth that isn't marked as still changing may later fall, or stop. By-products never return, one with a metal, Si or B but no C or H leaves no faster than its vapour pressure in that functional allows (where it isn't also a reactant, and the calculated solids and 100 Pa of O2 can make it up; RPBE's is often many powers of ten above the others', and can give false etching), and the face keeps its structure. In a cycle, residues stay on top and block the face, and a solid that their chemical potentials favour is only noted. The precursor was also run by itself, on the steps that all its cycles on this face share, and once more with its metal's carbides, nitrides, oxides and phosphides free to grow and one atomic layer of the film within reach. Any carbon of its own can also become graphite, with no barrier, in a third such run, and in no other. In those three its own O, and its N except on a nitride, are crowded as its other fragments are. No other solid has a surface of its own, so the model can miss the growth of an oxide that ends a real window. The cycles ended sooner only where they repeated exactly, or were very slow to integrate. Any others are marked as still changing if their deposit varied by over 5% plus 0.005 atoms a nm² in the last 30, unless they swing. A swing's mean can depend on the time steps. Bare foreign adatoms that are under 1e-20 a site name no solid, unless the face also holds islands of them, or bare carbon chains.", "crowding": "A fragment's binding weakens as in DFT's layers of it, or of one with the same two or more atoms other than H, and steeply beyond the densest, which a small cell can make too sharp for a large ligand. Any other, and NH3, is raised by the layer's spreading pressure times its van der Waals footprint, and if it's volatile by at most its binding. Any attraction in DFT's layers is left out, unless single atoms gather into islands. A gas with a calculated vapour pressure counts as volatile above 1e-4 Pa, a sharp switch that can itself start or stop the growth. Only this cycle's own layers lend their curves, so another cycle on this face may crowd the same fragment differently. A molecule that may lie on top of the layer takes almost no room, so one that evaporates slowly can pile up past a layer. A metal complex's saddle is raised as its reactants are, and any other by the mean of its two sides. There are no hydrogen bonds between unlike species, so NH3 and H2O are hindered too much. In 5678 of our rev-vdW-DF2 calculations of a fragment or a saddle in a layer of another, made after this rule was chosen, the mean rise was 0.52 eV, and 0.80 eV by this rule, whose mean error was 0.50 eV (77% of the rises' mean size). 40% of those layers were of O, CO, Cl or F, and 75% on pure metals. A full layer can jam, since a step's products need their whole size in it, which can give a false lack of growth. Growth can be very sensitive to those sizes: making one residue 7% smaller cut one cycle's a hundredfold, and giving fragments that differ only in H their own sizes, in place of one, moved some onsets by over 200 K, in several functionals alike. The model also assumes that H crowds only H, that bare metal atoms crowd only each other, that a co-reactant's own O, N, halogen, Si, B, Al or Zn species crowd only each other (but for O beside a halide or oxide precursor), and that all the rest crowd each other. In DFT's layers those groups do crowd each other. The assumption stands in for a real layer's defects and for reactions on top of it, so the groups' amounts can add up to more than a real face holds. One further run has a single group. Where a layer was calculated in two cells, and its lone fragment binds more strongly in the wider one than in the narrower, that gain is left out, as is any smaller repulsion. Once off its Al, the alane's amine is crowded with the precursor's residues, on its own layer's curve, but is raised by at most its binding."}, "checks_against_measurements": ["This model missed our pass mark against published processes (70% of each outcome right, and temperatures within 50 K, better than guessing their median and 75% in order). So did an earlier version, whose cases guided its changes. It ran at its own doses, on flat faces, and is fitted to no case, but wasn't built blind to any. Growth counted, self-limited or not, at any temperature that the paper tried, unless one foreign solid stayed favoured. The figures are rev-vdW-DF2's. Its new cases are too few for a pass. Of 6 processes that grew the metal, it grew it in 3, but all of those are just old cases with one more dose. In 6 that grew an oxide or a nitride, it grew no metal, but nothing else either. For 7 precursors, its temperatures of decomposition were a mean 219 K from the published ones (42% of the absolute temperature; +162 K with its sign), or 120 K (23%; +40 K) if their carbon can become graphite, against 85 K for guessing their median. Many of the published ones are only upper bounds, and one is disputed. On the old cases, which are no test of the changes, it grew the metal in 19 of the 24 that did (RPBE in 4, and rev-vdW-DF2 in 2 if every adsorbate crowds every other), and wrongly in 3 of the 11 that didn't. It was off by 78 K (16%; +58 K) in 18 lowest reported temperatures of growth, against 47 K for guessing, and by 267 K (50%; +255 K) in 8 of decomposition, or 126 K (24%; +37 K) with graphite, against 86 K. Temperatures outside 50 to 650 °C count as those ends, and without graphite 9 of the 15 precursors didn't decompose below 650 °C. Most of the processes that grew the metal burn the ligands of Ru, Rh or Ir, and none confirms the model's growth from a chloride, or of a silicide or an aluminide.", "Every one was too far uphill in every method, so the methods' spread doesn't show this error. VASP repeated three of them in all but RPBE, and was a further 0.05 to 0.36 eV uphill (2% to 13% of the error). In rev-vdW-DF2, 93 differences between them of over 0.3 eV (5.1 on average) were 15% off, and 95% had the right sign. So rev-vdW-DF2 missed our pass mark (0.5 eV and 15%). For 3 that burn two precursors' ligands, the mean absolute error was 5.53 eV (8.9% of the mean size) in rev-vdW-DF2, 4.46 (7.1%) in r²SCAN+rVV10, 5.67 (9.1%) in optB88-vdW and 4.88 (7.8%) in RPBE. So rev-vdW-DF2 missed our pass mark (the same).", "Against 15 barriers of small molecules on Ru, Rh, Ir and NiAl, derived from measurements (three are those of functionals that match molecular beams, one of them RPBE), the mean absolute error was 0.41 eV (46% of the mean size) in rev-vdW-DF2, 0.50 (55%) in r²SCAN+rVV10, 0.35 (39%) in optB88-vdW and 0.16 (18%) in RPBE. On average rev-vdW-DF2 put the 7 from the gas 0.56 eV (77%) too low, the 5 splittings on the surface 0.29 eV (31%) too low and the 3 recombinations 0.28 eV (22%) too high. In rev-vdW-DF2, 29 differences between them of over 0.2 eV (0.87 on average) were 58% off, and 86% had the right sign. So rev-vdW-DF2 missed our pass mark (0.2 eV and 25%, with differences under 50% off and 85% right in sign). RPBE met it. Trends between faces are barely tested. No measured case had a halogen, a precursor or a large ligand, or was on Mo or a silicide.", "Against 9 binding energies of H, O and small molecules on Ru, Rh and Ir, derived from measurements, the mean absolute error was 0.33 eV (29% of the mean size) in rev-vdW-DF2, 0.49 (43%) in r²SCAN+rVV10, 0.33 (29%) in optB88-vdW and 0.29 (25%) in RPBE. In rev-vdW-DF2, all of them were too strong. RPBE's error is mostly that of NH₃ and two alkanes, which it binds too weakly or not at all. In rev-vdW-DF2, 7 differences between them of over 0.2 eV (0.61 on average) were 25% off, and 100% had the right sign. So rev-vdW-DF2 missed our pass mark (0.2 eV and 25%, with differences under 50% off and 85% right in sign). Trends between faces are barely tested. No measured case had a halogen, a precursor or a large ligand, or was on Mo or a compound."], "this_network": {"fragments": 141, "steps": {"with a saddle": 244, "with no saddle on their lowest proposed path": 5, "with an estimated top": 9, "left out for want of a value": 1}, "layers": 19, "left_out": ["AlH2(N(CH3)3)* → AlH2* + N(CH3)3*"]}, "how_steps_are_given": "Each functional's list is the reaction energy and the barrier (electronic, in eV), and log10 of the rate constant per second at 200, 300 and 400 °C. All are for the bare face, and count from reactants that lie apart, so crowding changes them. A rate is the constant times each reactant's coverage, and a landing's is for one site at its dose's pressure. The bonds and the prefactor are rev-vdW-DF2's, and the prefactor goes with the electronic barrier at 300 °C. The lists of fastest steps rank only scissions, chosen transfers and desorption, and not additions or most other reverse steps, which may be faster.", "cycle": {"simulation": "rev-vdW-DF2's at 400 °C", "outcome": "the cycles deposit an excess of the co-reactant's metal, with solid Al2O3 favoured; the co-reactant by itself, from the clean face, goes on depositing its own metal", "route": "A closed route for one unit of film, which doesn't run at any useful rate. It's pieced together from the commonest steps in any of that simulation's cycles, with a preference for taking up a co-reactant and for ordinary by-products.", "net": {"reaction": "MoO2(acac)2(g) + 4/3 AlH3(N(CH3)3)(g) → Mo(s) + 4/3 AlH2(acac)(g) + 4/3 N(CH3)3(g) + 10/3 CO(g) + 3 H2(g)", "electronic energy, and free energy at 200, 300 and 400 °C with each gas at 1 bar, in eV": {"rev-vdW-DF2": [4.57, -0.77, -1.72, -2.67], "r²SCAN+rVV10": [5.07, -0.27, -1.22, -2.17], "optB88-vdW": [4.63, -0.71, -1.66, -2.61], "RPBE": [3.43, -1.91, -2.85, -3.8]}, "agreement": "The functionals agree on the sign at 300 °C, where they differ by up to 1.63 eV, or 88% of its mean size.", "by_other_methods": {"about": "Enthalpy at 298 K, partly from measurement. The gases and the solid's free atoms are in each method, in Gaussians, with rev-vdW-DF2's vibrations. The atoms condense by their elements' measured enthalpies of sublimation (CRC Handbook, 2000), and a compound forms from its elements in rev-vdW-DF2. It has no spin–orbit coupling, whose lowering of a heavy atom would put deposition further downhill. No rate or simulation uses it. Against the tabulated enthalpies of 12 reductions of gaseous halides and oxides by H₂, the mean absolute error was 0.46 eV (20% of the mean size) in ωB97M-V, 0.55 (23%) in ωB97M(2) and 0.35 (15%) in CCSD(T). So ωB97M-V missed our pass mark (0.5 eV and 15%). On the 26 reactions by which the slabs' methods were checked, the mean absolute error was 0.72 eV (21% of the mean size) in ωB97M-V, 0.85 (25%) in ωB97M(2) and 0.32 (9.4%) in CCSD(T). On the 3 that burn ligands, the mean absolute error was 1.68 eV (2.7% of the mean size) in ωB97M-V, 1.68 (2.7%) in ωB97M(2) and 0.32 (2.1%) in CCSD(T) (on the 1 that gave a value). No scored case had Rh or Ir.", "enthalpy_at_25_°C_eV": {"CCSD(T)": 1.87, "ωB97M-V": 1.47, "ωB97M(2)": 2.42}}}, "doses": [{"dose": "MoO2(acac)2", "sum": "4/3 Al(s) + MoO2(acac)2(g) → Mo(s) + 4/3 AlH2(acac)(g) + 10/3 CO(g) + H2(g)", "steps": [{"step": "MoO2(acac)2(g) → MoO2(acac)2*", "rev-vdW-DF2": [-6.0, 0.0, 3.7, 3.6, 3.6], "r²SCAN+rVV10": [-6.67, 0.0, 3.7, 3.6, 3.6], "optB88-vdW": [-5.95, 0.0, 3.7, 3.6, 3.6], "RPBE": [-2.74, 0.0, 3.7, 3.6, 3.6]}, {"step": "MoO2(acac)2* → MoO2(CH3C(O)CC(CH3)O)(acac)* + H*", "times": "2/3", "rev-vdW-DF2": [7.8, 8.7, 9.3], "r²SCAN+rVV10": [-1.36, 0.68, 6.9, 7.9, 8.6], "optB88-vdW": [-0.97, 0.68, 6.9, 7.9, 8.7], "RPBE": [0.07, 0.7, 6.6, 7.7, 8.5], "bonds_at_the_saddle": "C–H 1.57 Å", "log10_prefactor": 13.9}, {"step": "MoO2(acac)2* → MoO2(acac)* + acac*", "times": "1/3", "rev-vdW-DF2": [0.04, 12.0, 12.1, 12.2], "r²SCAN+rVV10": [-1.7, 0.09, 11.5, 11.7, 11.8], "optB88-vdW": [-1.32, 0.04, 12.1, 12.2, 12.3], "RPBE": [-0.49, 0.23, 10.1, 10.5, 10.8], "bonds_at_the_saddle": "Mo–O 2.63 Å", "log10_prefactor": 12.5}, {"step": "MoO2(CH3C(O)CC(CH3)O)(acac)* → MoO2(acac)* + CH3C(O)CC(CH3)O*", "times": "2/3", "rev-vdW-DF2": [-0.93, 0.7, 6.0, 7.3, 8.3], "r²SCAN+rVV10": [-0.88, 0.92, 3.7, 5.4, 6.6], "optB88-vdW": [-0.82, 0.63, 6.7, 7.9, 8.8], "RPBE": [-1.14, 0.24, 10.9, 11.4, 11.7], "bonds_at_the_saddle": "Mo–O 3.18 Å", "log10_prefactor": 13.5}, {"step": "MoO2(acac)* → MoO(acac)* + O*", "rev-vdW-DF2": [-0.91, 0.22, 10.4, 10.9, 11.3], "r²SCAN+rVV10": [-0.95, 0.3, 9.6, 10.2, 10.7], "optB88-vdW": [-1.0, 0.12, 11.5, 11.8, 12.0], "RPBE": [-1.32, 0.0, 13.0, 13.1, 13.1], "bonds_at_the_saddle": "Mo–O 2.63 Å", "log10_prefactor": 12.9}, {"step": "MoO(acac)* → MoO* + acac*", "rev-vdW-DF2": [0.57, 0.98, 2.5, 4.3, 5.6], "r²SCAN+rVV10": [0.58, 1.04, 1.8, 3.7, 5.1], "optB88-vdW": [0.51, 0.91, 3.1, 4.8, 6.0], "RPBE": [0.62, 1.09, 1.2, 3.3, 4.7], "bonds_at_the_saddle": "Mo–O 2.86 Å", "log10_prefactor": 12.9}, {"step": "CH3C(O)CC(CH3)O* → CH3CCC(CH3)O* + O*", "times": "2/3", "rev-vdW-DF2": [-1.7, 0.3, 9.8, 10.3, 10.7], "r²SCAN+rVV10": [-1.89, 0.22, 10.7, 11.1, 11.3], "optB88-vdW": [0.32, 9.7, 10.2, 10.6], "RPBE": [-1.64, 0.47, 8.0, 8.9, 9.4], "bonds_at_the_saddle": "C–O 1.88 Å", "log10_prefactor": 13.0}, {"step": "CH3CCC(CH3)O* → CH3CCCCH3* + O*", "times": "2/3", "rev-vdW-DF2": [-1.42, 0.23, 10.9, 11.2, 11.5], "r²SCAN+rVV10": [-1.5, 0.27, 10.5, 11.0, 11.3], "optB88-vdW": [-1.4, 0.22, 11.0, 11.3, 11.6], "RPBE": [-1.36, 0.24, 10.8, 11.2, 11.5], "bonds_at_the_saddle": "C–O 1.80 Å", "log10_prefactor": 13.3}, {"step": "CH3CCCCH3* → CH3CCCCH2* + H*", "times": "2/3", "rev-vdW-DF2": [-0.1, 0.6, 7.8, 8.7, 9.3], "r²SCAN+rVV10": [-0.15, 0.62, 7.5, 8.5, 9.1], "optB88-vdW": [-0.08, 0.67, 7.0, 8.0, 8.8], "RPBE": [-0.01, 0.68, 6.9, 8.0, 8.7], "bonds_at_the_saddle": "C–H 1.60 Å", "log10_prefactor": 13.9}, {"step": "CH3CCCCH2* → CH3CCCCH* + H*", "times": "2/3", "rev-vdW-DF2": [-0.72, 0.41, 9.8, 10.4, 10.7], "r²SCAN+rVV10": [-0.86, 0.34, 10.6, 11.0, 11.2], "optB88-vdW": [-0.63, 0.53, 8.5, 9.3, 9.8], "RPBE": [-0.56, 0.56, 8.2, 9.0, 9.6], "bonds_at_the_saddle": "C–H 1.46 Å", "log10_prefactor": 13.9}, {"step": "CH3CCCCH* → CH2CCCCH* + H*", "times": "2/3", "rev-vdW-DF2": [0.05, 0.62, 7.6, 8.5, 9.2], "r²SCAN+rVV10": [0.02, 0.64, 7.3, 8.3, 9.0], "optB88-vdW": [0.07, 0.69, 6.9, 7.9, 8.7], "RPBE": [0.15, 0.73, 6.5, 7.6, 8.4], "bonds_at_the_saddle": "C–H 1.58 Å", "log10_prefactor": 14.0}, {"step": "CH2CCCCH* → CHCCCCH* + H*", "times": "2/3", "rev-vdW-DF2": [-0.5, 0.52, 8.6, 9.3, 9.8], "r²SCAN+rVV10": [-0.64, 0.45, 9.3, 9.9, 10.3], "optB88-vdW": [-0.39, 0.67, 7.0, 8.0, 8.7], "RPBE": [-0.34, 0.69, 6.8, 7.8, 8.5], "bonds_at_the_saddle": "C–H 1.46 Å", "log10_prefactor": 13.8}, {"step": "CHCCCCH* → CHCCC* + CH*", "times": "2/3", "rev-vdW-DF2": [-0.7, 0.53, 8.0, 9.0, 9.6], "r²SCAN+rVV10": [-0.81, 0.53, 8.1, 9.0, 9.7], "optB88-vdW": [-0.76, 0.51, 8.2, 9.1, 9.7], "RPBE": [-0.75, 0.52, 8.1, 9.0, 9.7], "bonds_at_the_saddle": "C–C 1.97 Å", "log10_prefactor": 13.6}, {"step": "CHCCC* → CHC* + C2*", "times": "2/3", "rev-vdW-DF2": [-0.93, 0.56, 7.3, 8.3, 9.0], "r²SCAN+rVV10": [-1.02, 0.61, 6.8, 7.9, 8.7], "optB88-vdW": [-0.99, 0.56, 7.4, 8.4, 9.1], "RPBE": [-0.98, 0.57, 7.2, 8.2, 9.0], "bonds_at_the_saddle": "C–C 1.91 Å", "log10_prefactor": 13.3}, {"step": "CHC* → C2* + H*", "times": "2/3", "rev-vdW-DF2": [-0.15, 1.0, 3.8, 5.5, 6.6], "r²SCAN+rVV10": [-0.21, 1.02, 3.6, 5.3, 6.5], "optB88-vdW": [-0.14, 1.05, 3.3, 5.1, 6.3], "RPBE": [-0.1, 1.05, 3.3, 5.0, 6.3], "bonds_at_the_saddle": "C–H 1.39 Å", "log10_prefactor": 14.3}, {"step": "C2* → 2 C*", "times": "4/3", "rev-vdW-DF2": [0.13, 1.78, -5.2, -2.0, 0.3], "r²SCAN+rVV10": [0.1, 1.82, -5.6, -2.3, 0.1], "optB88-vdW": [0.21, 1.78, -5.1, -1.9, 0.4], "RPBE": [0.35, 1.74, -4.7, -1.5, 0.7], "bonds_at_the_saddle": "C–C 2.06 Å", "log10_prefactor": 13.7}, {"step": "MoO* → Mo(s) + O*, as at a kink, with no saddle by assumption", "reaction_energy_eV": {"rev-vdW-DF2": -1.58, "r²SCAN+rVV10": -1.63, "optB88-vdW": -1.51, "RPBE": -1.52}}, {"step": "Al(s) → Al*", "times": "4/3", "reaction_energy_eV": {"rev-vdW-DF2": -0.53, "r²SCAN+rVV10": -0.48, "optB88-vdW": -0.6, "RPBE": -0.36}}, {"step": "Al* + acac* → Al(acac)*", "times": "4/3", "note": "Its top is the highest of several saddles.", "rev-vdW-DF2": [-0.21, 0.49, 7.5, 8.4, 9.0], "r²SCAN+rVV10": [-0.26, 0.62, 6.1, 7.2, 8.0], "optB88-vdW": [-0.13, 0.48, 7.6, 8.5, 9.1], "RPBE": [-0.01, 0.57, 6.6, 7.7, 8.4], "bonds_at_the_saddle": "Al–O 2.75 Å", "log10_prefactor": 12.7}, {"step": "CH* → C* + H*", "times": "2/3", "rev-vdW-DF2": [-0.01, 1.11, 2.3, 4.2, 5.5], "r²SCAN+rVV10": [-0.03, 1.18, 1.5, 3.5, 4.9], "optB88-vdW": [0.04, 1.17, 1.6, 3.6, 5.0], "RPBE": [0.16, 1.24, 0.9, 3.0, 4.5], "bonds_at_the_saddle": "C–H 1.53 Å", "log10_prefactor": 13.9}, {"step": "Al(acac)* + H* → AlH(acac)*", "times": "4/3", "note": "Its lowest proposed path had no saddle. Any further barrier is the height of a pose on that path over the lowest one.", "rev-vdW-DF2": [0.3, 0.42, 8.5, 9.3, 9.8], "r²SCAN+rVV10": [0.31, 0.41, 8.6, 9.4, 9.9], "optB88-vdW": [0.24, 0.41, 8.6, 9.4, 9.9], "RPBE": [0.2, 0.39, 8.8, 9.5, 10.1], "log10_prefactor": 13.0}, {"step": "AlH(acac)* + H* → AlH2(acac)*", "times": "4/3", "rev-vdW-DF2": [0.34, 0.41, 9.5, 10.3, 10.9], "r²SCAN+rVV10": [0.43, 0.5, 8.5, 9.5, 10.2], "optB88-vdW": [0.25, 0.34, 10.2, 10.9, 11.4], "RPBE": [0.25, 0.33, 10.3, 11.0, 11.4], "bonds_at_the_saddle": "Al–H 2.23 Å", "log10_prefactor": 13.9}, {"step": "AlH2(acac)* → AlH2(acac)(g)", "times": "4/3", "rev-vdW-DF2": [3.52, 3.52, -18.1, -11.5, -6.9], "r²SCAN+rVV10": [3.93, 3.93, -22.4, -15.1, -10.0], "optB88-vdW": [3.39, 3.39, -16.7, -10.3, -5.9], "RPBE": [1.44, 1.44, 4.1, 6.8, 8.6], "log10_prefactor": 19.5}, {"step": "C* + O* → CO*", "times": "10/3", "rev-vdW-DF2": [1.73, 2.56, -13.8, -9.0, -5.7], "r²SCAN+rVV10": [1.88, 2.79, -16.1, -11.0, -7.4], "optB88-vdW": [1.71, 2.54, -13.5, -8.8, -5.5], "RPBE": [1.4, 2.42, -12.3, -7.8, -4.7], "bonds_at_the_saddle": "C–O 1.88 Å", "log10_prefactor": 13.5}, {"step": "CO* → CO(g)", "times": "10/3", "rev-vdW-DF2": [1.97, 1.97, -4.7, -1.1, 1.4], "r²SCAN+rVV10": [2.17, 2.17, -6.7, -2.8, -0.1], "optB88-vdW": [1.91, 1.91, -4.0, -0.5, 1.8], "RPBE": [1.45, 1.45, 0.9, 3.5, 5.3], "log10_prefactor": 16.2}, {"step": "2 H* → H2*, with no saddle by assumption", "note": "Many starts of H2* fell apart as they relaxed on the learned potential PET-MAD, so the simulation lets it split and rejoin with no saddle, beside any path that has one. DFT didn't test that.", "reaction_energy_eV": {"rev-vdW-DF2": 1.01, "r²SCAN+rVV10": 1.13, "optB88-vdW": 0.99, "RPBE": 0.95}}, {"step": "H2* → H2(g)", "rev-vdW-DF2": [0.4, 0.4, 10.5, 11.1, 11.6], "r²SCAN+rVV10": [0.49, 0.49, 9.5, 10.3, 10.9], "optB88-vdW": [0.35, 0.35, 11.0, 11.6, 11.9], "RPBE": [0.21, 0.21, 12.6, 12.8, 13.0], "log10_prefactor": 14.7}]}, {"dose": "AlH3(N(CH3)3)", "sum": "4/3 AlH3(N(CH3)3)(g) → 4/3 Al(s) + 4/3 N(CH3)3(g) + 2 H2(g)", "steps": [{"step": "AlH3(N(CH3)3)(g) → AlH3(N(CH3)3)*", "times": "4/3", "rev-vdW-DF2": [-3.54, 0.0, 4.9, 4.9, 4.9], "r²SCAN+rVV10": [-3.95, 0.0, 4.9, 4.9, 4.9], "optB88-vdW": [-3.43, 0.0, 4.9, 4.9, 4.9], "RPBE": [-2.6, 0.0, 4.9, 4.9, 4.9]}, {"step": "AlH3(N(CH3)3)* → AlH2(N(CH3)3)* + H*, with no saddle by assumption", "times": "4/3", "note": "Many starts of AlH3(N(CH3)3)* fell apart as they relaxed on the learned potential PET-MAD, so the simulation lets it split and rejoin with no saddle, beside any path that has one. DFT didn't test that.", "reaction_energy_eV": {"rev-vdW-DF2": -0.13, "r²SCAN+rVV10": -0.16, "optB88-vdW": -0.1, "RPBE": -0.16}}, {"step": "AlH2(N(CH3)3)* → AlH(N(CH3)3)* + H*", "times": "4/3", "note": "Its lowest proposed path had no saddle. Any further barrier is the height of a pose on that path over the lowest one. In DFT further bonds parted beyond its top.", "rev-vdW-DF2": [0.02, 12.8, 12.8, 12.7], "r²SCAN+rVV10": [-0.22, 0.0, 13.0, 13.0, 13.0], "optB88-vdW": [-0.16, 0.06, 12.3, 12.4, 12.4], "RPBE": [-0.2, 0.06, 12.3, 12.4, 12.4], "log10_prefactor": 12.9}, {"step": "AlH(N(CH3)3)* → Al(N(CH3)3)* + H*", "times": "4/3", "rev-vdW-DF2": [-0.2, 0.04, 12.9, 12.9, 12.9], "r²SCAN+rVV10": [-0.23, 0.03, 13.0, 13.0, 13.0], "optB88-vdW": [-0.18, 0.05, 12.7, 12.8, 12.8], "RPBE": [-0.21, 0.05, 12.7, 12.8, 12.8], "bonds_at_the_saddle": "Al–H 1.93 Å", "log10_prefactor": 13.3}, {"step": "Al(N(CH3)3)* → Al* + N(CH3)3*", "times": "4/3", "rev-vdW-DF2": [0.26, 0.94, 3.7, 5.3, 6.5], "r²SCAN+rVV10": [0.34, 1.09, 2.0, 4.0, 5.3], "optB88-vdW": [0.24, 0.91, 4.0, 5.6, 6.7], "RPBE": [0.74, 1.05, 2.5, 4.4, 5.7], "bonds_at_the_saddle": "Al–N 3.19 Å", "log10_prefactor": 13.6}, {"step": "N(CH3)3* → N(CH3)3(g)", "times": "4/3", "rev-vdW-DF2": [1.18, 1.18, 4.9, 6.9, 8.2], "r²SCAN+rVV10": [1.34, 1.34, 3.1, 5.4, 7.0], "optB88-vdW": [1.24, 1.24, 4.2, 6.3, 7.8], "RPBE": [0.13, 0.13, 13.0, 13.1, 13.1], "log10_prefactor": 17.2}, {"step": "2 H* → H2*, with no saddle by assumption", "times": "2", "values": "as above"}, {"step": "H2* → H2(g)", "times": "2", "values": "as above"}, {"step": "Al* → Al(s)", "times": "4/3", "reaction_energy_eV": {"rev-vdW-DF2": 0.53, "r²SCAN+rVV10": 0.48, "optB88-vdW": 0.6, "RPBE": 0.36}}]}]}, "competing_reactions": {"fastest_steps_of_each_reactant_and_ligand": {"MoO2(acac)2*": [{"step": "MoO2(acac)2* → MoO2(acac)* + acac*", "values": "as above"}, {"step": "MoO2(acac)2* → MoO(acac)2* + O*", "rev-vdW-DF2": [10.6, 10.9, 11.2], "r²SCAN+rVV10": [-1.76, 0.24, 10.1, 10.5, 10.8], "optB88-vdW": [-1.47, 0.2, 10.5, 10.8, 11.1], "RPBE": [-0.64, 0.46, 7.7, 8.5, 9.1], "bonds_at_the_saddle": "Mo–O 2.32 Å", "log10_prefactor": 12.6}, {"step": "MoO2(acac)2* → MoO2(CH3C(O)CC(CH3)O)(acac)* + H*", "values": "as above"}, {"step": "MoO2(acac)2* → MoO2(acac)2(g)", "rev-vdW-DF2": [6.0, 6.0, -42.7, -31.5, -23.7], "r²SCAN+rVV10": [6.67, 6.67, -49.8, -37.4, -28.7], "optB88-vdW": [5.95, 5.95, -42.2, -31.1, -23.3], "RPBE": [2.74, 2.74, -8.0, -2.9, 0.7], "log10_prefactor": 21.3}], "AlH3(N(CH3)3)*": [{"step": "AlH3(N(CH3)3)* → AlH2(N(CH3)3)* + H*", "rev-vdW-DF2": [-0.13, 0.08, 12.5, 12.6, 12.7], "r²SCAN+rVV10": [-0.16, 0.07, 12.6, 12.7, 12.7], "optB88-vdW": [-0.1, 0.1, 12.3, 12.4, 12.5], "RPBE": [-0.16, 0.08, 12.4, 12.5, 12.6], "bonds_at_the_saddle": "Al–H 1.90 Å", "log10_prefactor": 13.3}, {"step": "AlH3(N(CH3)3)* → AlH3* + N(CH3)3*", "rev-vdW-DF2": [0.57, 1.39, -1.0, 1.4, 3.1], "r²SCAN+rVV10": [0.66, 1.5, -2.2, 0.4, 2.3], "optB88-vdW": [0.53, 1.38, -0.9, 1.5, 3.2], "RPBE": [0.84, 1.48, -2.0, 0.6, 2.4], "bonds_at_the_saddle": "Al–N 3.16 Å", "log10_prefactor": 13.6}, {"step": "AlH3(N(CH3)3)* → AlH3(N(CH3)3)(g)", "rev-vdW-DF2": [3.54, 3.54, -19.6, -13.2, -8.7], "r²SCAN+rVV10": [3.95, 3.95, -24.0, -16.8, -11.8], "optB88-vdW": [3.43, 3.43, -18.3, -12.1, -7.8], "RPBE": [2.6, 2.6, -9.5, -4.9, -1.6], "log10_prefactor": 18.0}], "acac*": [{"step": "acac* → CH3CCHC(CH3)O* + O*", "rev-vdW-DF2": [-1.75, 0.35, 10.2, 10.7, 11.1], "r²SCAN+rVV10": [-1.87, 0.32, 10.5, 11.0, 11.3], "optB88-vdW": [-1.69, 0.42, 9.4, 10.1, 10.6], "RPBE": [0.46, 9.0, 9.7, 10.2], "bonds_at_the_saddle": "C–O 1.85 Å", "log10_prefactor": 13.8}, {"step": "acac* → CH3C(O)CC(CH3)O* + H*", "rev-vdW-DF2": [-0.52, 0.48, 9.3, 10.0, 10.5], "r²SCAN+rVV10": [-0.54, 0.42, 10.0, 10.6, 11.0], "optB88-vdW": [-0.47, 0.6, 8.1, 9.0, 9.6], "RPBE": [-0.58, 0.58, 8.3, 9.2, 9.8], "bonds_at_the_saddle": "C–H 1.56 Å", "log10_prefactor": 14.3}, {"step": "acac* → CH3C(CH)O* + CH3CO*", "rev-vdW-DF2": [-0.4, 0.47, 8.3, 9.2, 9.8], "r²SCAN+rVV10": [-0.48, 0.45, 8.5, 9.3, 9.8], "optB88-vdW": [-0.31, 0.49, 8.1, 9.0, 9.6], "RPBE": [-0.47, 0.41, 8.9, 9.7, 10.2], "bonds_at_the_saddle": "C–C 1.96 Å", "log10_prefactor": 13.3}], "N(CH3)3*": [{"step": "N(CH3)3* → CH3N(CH2)CH3* + H*", "rev-vdW-DF2": [-0.74, 7.9, 8.7, 9.3], "r²SCAN+rVV10": [-0.84, 0.62, 7.6, 8.4, 9.1], "optB88-vdW": [-0.63, 0.68, 6.9, 7.9, 8.6], "RPBE": [-0.49, 0.75, 6.2, 7.3, 8.1], "bonds_at_the_saddle": "C–H 1.49 Å", "log10_prefactor": 13.9}, {"step": "N(CH3)3* → N(CH3)3(g)", "values": "as above"}, {"step": "N(CH3)3* + O* → CH3N(CH2)CH3* + OH*", "rev-vdW-DF2": [0.37, 1.37, -1.1, 1.2, 2.8], "r²SCAN+rVV10": [0.33, 1.4, -1.4, 1.0, 2.6], "optB88-vdW": [0.49, 1.46, -2.0, 0.4, 2.2], "RPBE": [0.61, 1.59, -3.4, -0.7, 1.2], "bonds_at_the_saddle": "C–H 1.50 Å, H–O 1.16 Å", "log10_prefactor": 13.3}]}, "the_precursor_alone": {"about": "One dose and purge of the precursor on the clean face at 400 °C, in rev-vdW-DF2's simulation.", "gases_given_off_less_taken_up_per_nm2": {"H2(g)": 6.5, "MoO2(acac)2(g)": -0.93, "CO(g)": 0.32}, "left_on_each_nm2": {"O*": 5.2, "C2*": 4.1, "C*": 0.69}, "one_of_its_routes": "MoO2(acac)2(g) → Mo(s) + 7 H2(g) + 5 C2* + 6 O*", "steps": [{"step": "MoO2(acac)2(g) → MoO2(acac)2*", "values": "as above"}, {"step": "MoO2(acac)2* → MoO2(acac)* + acac*", "values": "as above"}, {"step": "MoO2(acac)* → MoO(acac)* + O*", "values": "as above"}, {"step": "MoO(acac)* → MoO* + acac*", "values": "as above"}, {"step": "acac* → CH3C(O)CC(CH3)O* + H*", "times": "2", "values": "as above"}, {"step": "CH3C(O)CC(CH3)O* → CH3CCC(CH3)O* + O*", "times": "2", "values": "as above"}, {"step": "CH3CCC(CH3)O* → CH3CCCCH3* + O*", "times": "2", "values": "as above"}, {"step": "CH3CCCCH3* → CH3CCCCH2* + H*", "times": "2", "values": "as above"}, {"step": "CH3CCCCH2* → CH3CCCCH* + H*", "times": "2", "values": "as above"}, {"step": "CH3CCCCH* → CH2CCCCH* + H*", "times": "2", "values": "as above"}, {"step": "CH2CCCCH* → CHCCCCH* + H*", "times": "2", "values": "as above"}, {"step": "CHCCCCH* → CHCCC* + CH*", "times": "2", "values": "as above"}, {"step": "CHCCC* → CHC* + C2*", "times": "2", "values": "as above"}, {"step": "CHC* → C2* + H*", "times": "2", "values": "as above"}, {"step": "MoO* → Mo(s) + O*, as at a kink, with no saddle by assumption", "values": "as above"}, {"step": "CH* → C* + H*", "times": "2", "values": "as above"}, {"step": "2 C* → C2*", "rev-vdW-DF2": [-0.13, 1.65, -4.3, -1.3, 0.9], "r²SCAN+rVV10": [-0.1, 1.72, -5.0, -1.9, 0.4], "optB88-vdW": [-0.21, -3.5, -0.6, 1.4], "RPBE": [-0.35, 1.39, -1.5, 1.1, 2.8], "bonds_at_the_saddle": "C–C 2.06 Å", "log10_prefactor": 13.2}, {"step": "2 H* → H2*, with no saddle by assumption", "times": "7", "values": "as above"}, {"step": "H2* → H2(g)", "times": "7", "values": "as above"}]}, "by_thermodynamics": {"about": "Each reactant's most favourable overall reaction by itself or with the film, whatever its rate, among the calculated solids and this network's gases, by rev-vdW-DF2's free energy at 300 °C.", "MoO2(acac)2": {"reaction": "22 Mo(s) + MoO2(acac)2(g) → 10 Mo2C(s) + 3 MoO2(s) + 7 H2(g)", "electronic energy, and free energy at 200, 300 and 400 °C with each gas at 1 bar, in eV": {"rev-vdW-DF2": [-9.83, -14.19, -14.71, -15.26], "r²SCAN+rVV10": [-9.15, -13.51, -14.02, -14.58], "optB88-vdW": [-9.86, -14.22, -14.74, -15.29], "RPBE": [-4.79, -9.15, -9.66, -10.22]}, "agreement": "The functionals agree on the sign at 300 °C, where they differ by up to 5.08 eV, or 38% of its mean size."}, "AlH3(N(CH3)3)": {"reaction": "6 Mo(s) + AlH3(N(CH3)3)(g) → 3 Mo2C(s) + AlN(s) + 6 H2(g)", "electronic energy, and free energy at 200, 300 and 400 °C with each gas at 1 bar, in eV": {"rev-vdW-DF2": [-3.46, -7.13, -7.68, -8.24], "r²SCAN+rVV10": [-3.14, -6.81, -7.36, -7.92], "optB88-vdW": [-3.39, -7.07, -7.61, -8.17], "RPBE": [-2.32, -6.0, -6.54, -7.11]}, "agreement": "The functionals agree on the sign at 300 °C, where they differ by up to 1.14 eV, or 16% of its mean size."}}, "decomposition_in_the_gas": {"method": "Single points in Gaussian bases in our DFT code, on PBE0-D3(BJ) structures, for the single steps that a search with the learned potential OrbMol-v2 found likeliest. Saddles have transition-state theory's rates, and bonds that break without one a ceiling, from rejoining at every collision. The rates are for 10 Pa of the vapour in 100 Pa of N2, and are forward ones alone, so less is lost where the products rejoin. Surfaces, chains and routes of several steps aren't counted, and can be far faster. Against 5 measured rates of silanes' and aluminium alkyls' eliminations at high pressure, the rates were off by a mean factor of 18.1 in ωB97M-V, 19.8 in PBE0-D3(BJ) and 86.0 in r²SCAN-D4. As free-energy barriers, in ωB97M-V, 8 differences between them of over 0.2 eV (0.68 on average) were 29% off, and 100% had the right sign. So ωB97M-V missed our pass mark (tenfold, with differences under 50% off and 85% right in sign). No transition metal's rate was checked, nor the slowing at low pressure. These rates aren't in the simulation.", "MoO2(acac)2": {"fastest_at_400_°C": "MoO2(acac)2 → MoO2(CH3C(O)CHC(CH2)O) + Hacac", "log10 of the calculated channels' forward rate per second at 200, 300 and 400 °C": {"ωB97M-V": [-7.6, -4.1, -1.4], "PBE0-D3(BJ)": [-6.2, -2.9, -0.6], "r²SCAN-D4": [-5.9, -2.7, -0.4], "ωB97M(2)": [-8.1, -4.5, -2.0], "CCSD(T)": [-8.0, -4.4, -1.9]}}, "AlH3(N(CH3)3)": {"fastest_at_400_°C": "AlH3(N(CH3)3) → AlH3 + N(CH3)3", "log10 of a ceiling on the calculated channels' forward rate per second at 200, 300 and 400 °C": {"ωB97M-V": [2.3, 4.2, 5.3], "PBE0-D3(BJ)": [2.3, 4.2, 5.3], "r²SCAN-D4": [2.0, 4.1, 5.2], "ωB97M(2)": [2.2, 4.2, 5.3], "CCSD(T)": [2.1, 4.1, 5.3]}}}}, "simulated_growth": {"about": "Simulated every 25 °C. Growth is the metal's atoms a nm² in the last cycle, and counts from 0.15. It's unlimited, as in chemical vapour deposition, if it's over 30 or if a dose of the precursor by itself still deposits over a quarter as much after 200 to 1,900 s of it, on the shared steps, which lack any traps or routes that this cycle's add. That deposit may then still be changing, by tenfold or more. What one reactant deposits otherwise is named at about that share, and etching is a net loss of the metal. Such rates assume an endless supply of gas. Self-limited growth needn't be saturated, since the cycle may clear the residues that stop a reactant by itself. A window is where growth is self-limited, the metal's share of the deposit is within 9 at.% of the film's, the precursor doesn't go on depositing with its residues, and no foreign solid is named. One is named only if it's favoured at the end of every dose (in unlimited growth, of the precursor's), among the elements and the incomplete set of compounds, nearly all binary, that were calculated. The face also has to hold over one atom a nm² of each of its foreign elements, even if only in whole ligands, so a solid may be favoured within a window too. Of several, the one that gains most for each of its atoms is named, though another may be more stable. All four functionals put every checked deposition from a halide, a carbonyl or RuO4 too far uphill, by about half of its enthalpy's mean size, so a lack of growth, or etching, may be false even where they agree.", "doubt": "The precursor's carbon has no sink in the model's main runs, so any that stays shuts the face, and limits the growth by assumption. A lack of deposition by the precursor alone, or a window's upper end, is therefore no sign that it's stable. In the other limit, if its carbon can also become graphite with no barrier, which may be too easy, the precursor alone first goes on depositing at 625 °C in rev-vdW-DF2. Only bare C atoms and chains become graphite, so any other fragments can jam the face, and delay that by over 100 K. Near or below the simulated amounts of O*, DFT's layers rebuild the face or react, so their saturation is unsure, and a real face may go on reacting.", "rev-vdW-DF2": {"outcomes": {"50 to 450 °C": "the cycles deposit an excess of the co-reactant's metal, with solid Al2O3 favoured; the co-reactant by itself, from the clean face, goes on depositing its own metal", "475 °C": "the cycles deposit an excess of the co-reactant's metal, with solid AlN favoured; the co-reactant by itself, from the clean face, goes on depositing its own metal", "500 to 650 °C": "the cycles deposit an excess of the co-reactant's metal, with solid C favoured; the co-reactant by itself, from the clean face, goes on depositing its own metal"}, "°C": [100, 150, 200, 250, 300, 350, 400], "Mo in a cycle": [0, 0, 0, 0, 0, 0, 0.0078], "Al in a cycle": [83, 160, 2100, 15000, 79000, 530000, 11000000], "Mo from the precursor alone, with no sink for its carbon": [0, 0, 0, 0, 0, 0, 0], "Mo from the precursor alone, if its residues can form solids, and its carbon graphite, with no barrier": [0, 0, 0.011, 0, 0, 0, 0], "atoms from AlH3(N(CH3)3) alone, in one dose after a long exposure of the clean face": [260, 8800, 85000, 570000, 3200000, 9700000, 11000000], "still_changing_in_the_last_cycle": "150, 250 and 375 °C", "C left in broken ligands by its first dose": [5.0, 6.1, 9.4, 9.3, 9.2, 9.0, 9.0]}, "r²SCAN+rVV10": {"outcomes": {"50 °C": "no growth of Mo, with solid Al2O3 favoured", "75 °C": "no growth of Mo, with solid Al2O3 favoured; the co-reactant by itself, from the clean face, goes on depositing its own metal", "100 to 550 °C": "the cycles deposit an excess of the co-reactant's metal, with solid Al2O3 favoured; the co-reactant by itself, from the clean face, goes on depositing its own metal", "575 to 600 °C": "the cycles deposit an excess of the co-reactant's metal, with solid AlN favoured; the co-reactant by itself, from the clean face, goes on depositing its own metal", "625 to 650 °C": "the cycles deposit an excess of the co-reactant's metal, with solid C favoured; the co-reactant by itself, from the clean face, goes on depositing its own metal"}, "°C": [100, 150, 200, 250, 300, 350, 400], "Mo in a cycle": [0, 0, 0, 0, 0, 0, 0], "Al in a cycle": [1.4, 8.1, 160, 720, 4400, 24000, 110000], "Mo from the precursor alone, with no sink for its carbon": [0, 0, 0, 0, 0, 0, 0], "Mo from the precursor alone, if its residues can form solids, and its carbon graphite, with no barrier": [0, 0.014, 0.014, 0, 0, 0, 0], "atoms from AlH3(N(CH3)3) alone, in one dose after a long exposure of the clean face": [2.7, 120, 2600, 23000, 150000, 860000, 5400000], "still_changing_in_the_last_cycle": "125 and 200 to 250 °C", "C left in broken ligands by its first dose": [5.1, 5.8, 9.4, 9.3, 9.3, 9.1, 9.0], "at_75_°C_where_the_cycles_give_no_growth": {"left_on_each_nm2": {"Al*": 14, "H*": 14, "O*": 4.5, "Al(N(CH3)3)*": 2.7}, "most_limiting_step": "None was confirmed. Making MoO(acac)* → MoO* + acac* ten times faster both ways raises the growth a few cycles later from 0.0045 to 0.021, the most of 16 tried that pile up no residue, but that gain fades. Over the last 20 of 200 more cycles the mean growth is 0.00042 with that haste, and 0.00095 without. No other step was followed so long."}}, "optB88-vdW": {"outcomes": {"50 °C": "no growth of Mo, with solid Al2O3 favoured; the co-reactant by itself, from the clean face, goes on depositing its own metal", "75 to 525 °C": "the cycles deposit an excess of the co-reactant's metal, with solid Al2O3 favoured; the co-reactant by itself, from the clean face, goes on depositing its own metal", "550 to 650 °C": "the cycles deposit an excess of the co-reactant's metal, with solid AlN favoured; the co-reactant by itself, from the clean face, goes on depositing its own metal"}, "°C": [100, 150, 200, 250, 300, 350, 400], "Mo in a cycle": [0, 0.0053, 0, 0.0077, 0, 0.035, 0], "Al in a cycle": [4200, 41000, 200000, 170000, 6700000, 11000000], "Mo from the precursor alone, with no sink for its carbon": [0, 0, 0, 0, 0, 0, 0], "Mo from the precursor alone, if its residues can form solids, and its carbon graphite, with no barrier": [0, 0.0066, 0, 0, 0, 0], "atoms from AlH3(N(CH3)3) alone, in one dose after a long exposure of the clean face": [600, 18000, 180000, 1100000, 7400000, 11000000, 11000000], "still_changing_in_the_last_cycle": "125 to 175 and 225 to 350 °C", "C left in broken ligands by its first dose": [5.7, 9.7, 9.6, 9.3, 9.1, 8.8, 8.9], "at_50_°C_where_the_cycles_give_no_growth": {"left_on_each_nm2": {"Al*": 14, "H*": 14, "O*": 6.3, "AlO*": 5.4}, "most_limiting_step": "The face is still slowly filling with O, of which the doses remove less than they bring."}}, "RPBE": {"outcomes": {"50 °C": "no growth of Mo, with solid Al2O3 favoured; the co-reactant by itself, from the clean face, goes on depositing its own metal", "75 to 525 °C": "the cycles deposit an excess of the co-reactant's metal, with solid Al2O3 favoured; the co-reactant by itself, from the clean face, goes on depositing its own metal", "550 to 650 °C": "the cycles deposit an excess of the co-reactant's metal, with solid Mo3Al8 favoured; the co-reactant by itself, from the clean face, goes on depositing its own metal"}, "°C": [100, 150, 200, 250, 300, 350, 400], "Mo in a cycle": [0, 0, 0, 0, 0, 0.0058, 0.008], "Al in a cycle": [18, 600, 11000, 110000, 770000, 4000000, 11000000], "Mo from the precursor alone, with no sink for its carbon": [0, 0, 0, 0, 0, 0, 0], "Mo from the precursor alone, if its residues can form solids, and its carbon graphite, with no barrier": [0, 0, 0, 0, 0, 0, 0], "atoms from AlH3(N(CH3)3) alone, in one dose after a long exposure of the clean face": [15, 590, 10000, 80000, 610000, 4000000, 11000000], "C left in broken ligands by its first dose": [5.4, 7.1, 6.7, 5.6, 4.7, 4.5, 4.4], "at_50_°C_where_the_cycles_give_no_growth": {"left_on_each_nm2": {"Al*": 14, "H*": 8.3, "Al(N(CH3)3)*": 3.4, "O*": 2.5}, "most_limiting_step": "None was confirmed. Making Al(N(CH3)3)* → Al* + N(CH3)3* ten times faster both ways raises the growth a few cycles later from 0.00023 to 0.015, the most of 20 tried that pile up no residue, but that gain fades. Over the last 20 of 200 more cycles the mean growth is 0.00011 with that haste, and 0.00014 without. No other step was followed so long."}}, "rev-vdW-DF2, if every adsorbate crowds every other": {"50 °C": "no growth of Mo, with solid C favoured", "75 °C": "no growth of Mo, with solid MoC favoured", "100 to 150 °C": "no growth of Mo, with solid Al2O3 favoured", "175 to 325 °C": "no growth of Mo, with solid C favoured", "350 to 375 °C": "no growth of Mo, with solid Al2O3 favoured", "400 to 650 °C": "no growth of Mo, with solid C favoured"}}, "one_simulated_cycle": {"about": "Cycle 100 of rev-vdW-DF2's simulation at 400 °C, on each nm². Only the largest amounts are given.", "doses": [{"dose": "MoO2(acac)2", "gases_given_off_less_taken_up": {"H2(g)": 0.054, "CO(g)": 0.017, "MoO2(acac)2(g)": -0.0078}, "left_after_its_purge": {"Al*": 14, "C2*": 5.7, "AlO*": 5.1, "O*": 2.0, "C*": 0.8, "N*": 0.52}}, {"dose": "AlH3(N(CH3)3)", "gases_given_off_less_taken_up": {"H2(g)": 16000000, "AlH3(N(CH3)3)(g)": -11000000, "N(CH3)3(g)": 11000000, "CO(g)": 0.015, "CHCCCH(g)": 0.009, "HCN(g)": 0.0073}, "left_after_its_purge": {"Al*": 14, "C2*": 5.7, "AlO*": 5.1, "O*": 2.0, "C*": 0.83, "N*": 0.51}}], "atoms_still_piling_up_in_each_cycle": {"O": 0.014}}, "simulated_window_up_to_400_°C": {"rev-vdW-DF2": "none", "r²SCAN+rVV10": "none", "optB88-vdW": "none", "RPBE": "none", "agreement": "No functional has one.", "rev-vdW-DF2, if every adsorbate crowds every other": "none", "rev-vdW-DF2, if the steps whose tops weren't found have no barrier": "none"}}